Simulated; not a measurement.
{"step": "CCHCHO* → CCHCO* + H*", "face": "Ir(111)", "about": "Part of a network of reactions for the thermal atomic layer deposition of Ir on itself. The slab was cut from the crystal at rev-vdW-DF2's lattice (a = 3.859 Å), and is 11.1 Å thick, with its lowest 67% of atoms held. In rev-vdW-DF2's tests of this slab with Cl, CO and an adatom, a finer k-mesh than the energies' moved an energy of adsorption by up to 0.02 eV (1.0%), a wider cell (where the site was the same) by 0.05 eV (2.3%), and more held layers by 0.06 eV (2.9%), where the percentages are of those energies' mean size.", "method": "Plane-wave PAW DFT in our DFT code. rev-vdW-DF2 made the structures and vibrations, from starts that learned potentials proposed, and r²SCAN+rVV10, optB88-vdW and RPBE are single points on those structures. optB88-vdW is close kin to rev-vdW-DF2, so their agreement shows little, and RPBE has no dispersion, so it binds large fragments too weakly. A star marks what is adsorbed. Each fragment is alone in its cell on a clean face, where a film that grows is crowded and rough. Energies are electronic, with no zero-point energy unless they say so. The slab is Ir96, with its lowest 64 atoms held, in a cell of 1.03 nm² by 27.5 Å, with a dipole correction. Its k-mesh is 2×2 shifted for structures and 3×3 shifted for energies, which are extrapolated from a Gaussian smearing of 0.2 eV. Each energy had a search for lower electronic states. rev-vdW-DF2's also tested for a magnet, and the other methods have spin only where it found one. Wavenumbers are with the slab held still, so by the reduced mass the stretch of a bond to one of its atoms is too low, by up to about half where that atom is much the lighter. Reactants and products are each at their lowest found, and apart, from runs that aren't among those timed here. Atoms count as bonded within 1.22 times the sum of their covalent radii plus 0.1 Å, and hollows of different stacking aren't told apart.", "search": "The learned potential PET-MAD began 18 scans and 40 guesses with the bonds half made, and refined the lowest, which it also tried at 24 other places. Another learned potential climbed from 32 copies of the lowest tops. DFT tried 4 of the lowest paths, and a lower one may exist. Moves between sites and conformers are taken to be faster than the step. One calculator jumped between all these structures, which is the likely cause of any warning on its trajectory's energy.", "known_errors": ["Against 15 barriers of small molecules on Ru, Rh, Ir and NiAl, derived from measurements (three are those of functionals that match molecular beams, one of them RPBE), the mean absolute error was 0.41 eV (46% of the mean size) in rev-vdW-DF2, 0.50 (55%) in r²SCAN+rVV10, 0.35 (39%) in optB88-vdW and 0.16 (18%) in RPBE. On average rev-vdW-DF2 put the 7 from the gas 0.56 eV (77%) too low, the 5 splittings on the surface 0.29 eV (31%) too low and the 3 recombinations 0.28 eV (22%) too high. In rev-vdW-DF2, 29 differences between them of over 0.2 eV (0.87 on average) were 58% off, and 86% had the right sign. So rev-vdW-DF2 missed our pass mark (0.2 eV and 25%, with differences under 50% off and 85% right in sign). RPBE met it. Trends between faces are barely tested. No measured case had a halogen, a precursor or a large ligand, or was on Mo or a silicide.", "A random 162 steps were searched again on PET-MAD alone, about three times as hard and from another seed. In rev-vdW-DF2 its top was over 0.1 eV lower (about 14% of a typical barrier) in 24, and that much higher in 11. Only 10 of the lower ones were converged saddles that lead to the products, and those were at most 0.5 eV lower.", "As a test of the program alone, VASP made r²SCAN+rVV10 single points on the same structures for 1099 steps of smaller fragments without spin. Its barriers differed from our DFT code's by a mean 0.004 eV (0.6% of their mean size), and by at most 0.03."], "outcome": "The top is a saddle that was converged on DFT's forces, with a negative curvature along its mode. DFT relaxations from its two sides gave the structures before and after it. Those could stop at 0.05 eV/Å, so either may be a shelf and no true minimum.", "top_above_the_reactants_eV": {"rev-vdW-DF2": 0.65, "r²SCAN+rVV10": 0.68, "optB88-vdW": 0.71, "RPBE": 0.56, "range": "0.15 eV, 23% of their mean size (0.06 eV without RPBE)"}, "reaction_energy_eV": {"rev-vdW-DF2": -0.08, "r²SCAN+rVV10": -0.07, "optB88-vdW": -0.04, "RPBE": -0.16, "range": "0.12 eV, of values near zero (0.04 eV without RPBE)", "signs": "agree"}, "rates": {"about": "By transition-state theory, at kT/h over the highest in free energy of the top and the two sides, with no tunnelling, diffusion or count of equivalent paths. Where two fragments meet, a constant is per site, and is to be multiplied by both coverages. The adsorbate's atoms vibrate harmonically on a rigid slab, with imaginary modes and those under 50 cm⁻¹ raised to that, which understates the entropy of what is loosely bound.", "°C": [200, 300, 400], "forward": {"rev-vdW-DF2_zero_point_change_to_the_top_eV": -0.15, "rev-vdW-DF2_prefactor_over_the_top_at_300_°C_per_s": "1.5e+13", "log10_rate_constant_per_s": {"rev-vdW-DF2": [7.9, 8.9, 9.6], "r²SCAN+rVV10": [7.5, 8.5, 9.3], "optB88-vdW": [7.1, 8.3, 9.1], "RPBE": [8.8, 9.6, 10.2], "range": [1.7, 1.3, 1.1], "range_without_RPBE": [0.8, 0.6, 0.5]}}, "backward": {"rev-vdW-DF2_zero_point_change_to_the_top_eV": -0.02, "rev-vdW-DF2_prefactor_over_the_top_at_300_°C_per_s": "5.3e+12", "log10_rate_constant_per_s": {"rev-vdW-DF2": [5.2, 6.5, 7.5], "r²SCAN+rVV10": [4.9, 6.3, 7.3], "optB88-vdW": [4.9, 6.3, 7.3], "RPBE": [5.3, 6.6, 7.5], "range": [0.4, 0.3, 0.2], "range_without_RPBE": [0.3, 0.2, 0.2]}}}, "in_rev-vdW-DF2": {"apart": {"CCHCHO*": "C to 3 Ir; C to 1 Ir; O to 1 Ir", "CCHCO*": "C to 3 Ir; C to 1 Ir (×2)", "H*": "H to 1 Ir"}, "along_the_path": {"before": {"eV_against_the_top_on_the_structures_mesh": -0.22, "parting_C4–H5_Å": 1.18, "bonded": "C to 3 Ir; C to 1 Ir"}, "top": {"eV_against_the_top_on_the_structures_mesh": 0.0, "parting_C4–H5_Å": 1.46, "bonded": "C to 3 Ir; C to 1 Ir (×2); H to 1 Ir"}, "after": {"eV_against_the_top_on_the_structures_mesh": -0.58, "parting_C4–H5_Å": 2.61, "bonded": "C to 3 Ir; C to 1 Ir (×2); H to 2 Ir"}}, "at_the_top": {"bonds_to_the_slab_Å": {"C1–Ir(s)": [1.98, 2.03, 2.1], "C2–Ir(s)": [2.2], "C4–Ir(s)": [2.39], "H5–Ir(s)": [1.68]}, "own_bonds_Å": {"C1–C2": 1.43, "C2–H3": 1.09, "C2–C4": 1.48, "C4–O6": 1.2}, "bader_charge_e": -0.42, "bader_charges_e": {"C1": -0.37, "C2": -0.06, "H3": 0.1, "C4": 0.95, "H5": 0.01, "O6": -1.05}, "work_function_eV": {"clean": 5.75, "with_it": 5.61}, "d_band_centre_of_the_bonded_atoms_when_clean_eV": -2.13, "largest_move_of_a_slab_atom_Å": 0.17, "wavenumbers_cm-1": "437i 78 180 248 312 397 476 545 585 640 681 836 948 1147 1279 1709 1815 3055", "structure_Å": "C1 0.00 0.00 1.25; C2 0.21 1.11 2.13; H3 -0.53 1.41 2.88; C4 1.55 1.73 2.30; H5 2.64 0.97 1.71; O6 1.91 2.49 3.15; Ir(s) -1.51 -0.75 0.13; Ir(s) 1.32 -0.82 0.03; Ir(s) -0.16 1.70 0.04; Ir(s) 2.63 1.62 0.17"}}, "run_times": ["a search for a fragment's poses with the learned potential PET-MAD (102 atoms): 462 s on 16 vCPUs (AMD EPYC).", "a search for a step's saddles with the learned potential PET-MAD (102 atoms): 1,901 s on 16 vCPUs (AMD EPYC).", "rev-vdW-DF2 search for a saddle and its ends in our DFT code, with the learned potential PET-MAD choosing the steps, 2 runs (102 atoms): 514 to 1,519 s each on 16 vCPUs (AMD EPYC).", "rev-vdW-DF2 relaxation of a slab in our DFT code (96 atoms): 58 s on 16 vCPUs (AMD EPYC).", "rev-vdW-DF2 single point on a slab in our DFT code, with a search for lower electronic states, 3 runs (96 to 102 atoms): 30 to 712 s each on 16 vCPUs (AMD EPYC).", "r²SCAN+rVV10 single point on a slab in our DFT code, with a search for lower electronic states, 2 runs (96 to 102 atoms): 206 to 381 s each on 16 vCPUs (AMD EPYC).", "optB88-vdW single point on a slab in our DFT code, with a search for lower electronic states, 2 runs (96 to 102 atoms): 52 to 99 s each on 16 vCPUs (AMD EPYC).", "RPBE single point on a slab in our DFT code, with a search for lower electronic states, 2 runs (96 to 102 atoms): 39 to 86 s each on 16 vCPUs (AMD EPYC).", "searches for saddles and their ends with a learned potential, and not DFT (102 atoms): 20 s on one shared H100.", "rev-vdW-DF2 force constants of an adsorbate by finite differences in our DFT code (102 atoms): 1,195 s on 16 vCPUs (AMD EPYC)."]}